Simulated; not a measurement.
{"formula": "C8H6N3NaO2", "space_group": "C2/c", "property": "band gap", "method": {"name": "HSE06, without phonons or spin–orbit coupling, but for the values that name the coupling", "program": "dft", "known_error": "In our tests on crystals other than halides to which it gave 4 to 6 eV, HSE06 missed 14 measured band gaps by 0.4 eV on average, nearly always too narrow, and 28 edges of absorption by as much, either way."}, "notes": ["Coordinates of k are in the reciprocal axes of the conventional cell."], "values": {"band_gap_eV": 4.06, "gap_type": "indirect", "valence_top_at": "zone-boundary point k = (0.5, 0.5, 0)", "conduction_bottom_at": "zone-boundary point k = (1, 0, 0)", "least_direct_gap_eV": 4.24, "least_direct_gap_at": "zone-boundary point k = (0.5, 0.5, 0)", "band_gap_with_spin_orbit_eV": 4.06}, "structure": {"cell": {"a": 11.94, "b": 4.624, "c": 28.603, "beta": 94.21}, "sites": [["Na", "8f", 0.1111, 0.2347, 0.0197], ["C", "8f", 0.0481, 0.0196, 0.185], ["C", "8f", 0.0941, 0.1491, 0.6506], ["C", "8f", 0.1198, 0.2062, 0.2103], ["C", "8f", 0.1552, 0.3036, 0.4559], ["C", "8f", 0.174, 0.1152, 0.4132], ["C", "8f", 0.2089, 0.127, 0.6433], ["C", "8f", 0.2178, 0.4412, 0.8311], ["C", "8f", 0.235, 0.2253, 0.2023], ["O", "8f", 0.0762, 0.2235, 0.4794], ["O", "8f", 0.2161, 0.4792, 0.964], ["N", "8f", 0.0472, 0.3512, 0.6199], ["N", "8f", 0.1262, 0.4508, 0.5953], ["N", "8f", 0.2243, 0.3204, 0.6089], ["H", "8f", 0.0401, -0.0065, 0.8085], ["H", "8f", 0.0881, 0.3444, 0.2369], ["H", "8f", 0.1028, 0.1517, 0.3877], ["H", "8f", 0.1298, 0.4271, 0.8381], ["H", "8f", 0.175, 0.1124, 0.9231], ["H", "8f", 0.2131, 0.1253, 0.7764]], "relaxed_in": "r²SCAN+rVV10", "starting_structure": "a measured one from the Crystallography Open Database"}, "ground_state": {"method": "r²SCAN+rVV10", "program": "dft", "energy_above_hull_meV_per_atom": 226, "band_gap_eV": 3.17, "magnetic_order": "none"}, "notes_on_the_results": {"notes": ["Spin–orbit coupling doesn't change the gap in r²SCAN on this structure, and so is taken not to change HSE06's.", "The remaining notes are on the crystal's structure and ground state.", "Its volume ends 6% smaller than in the measured structure from which it began. The calculation leaves out thermal and zero-point expansion."]}, "run_times": {"this_property": ["HSE06 single point with band energies (80 atoms, 12 k-points, bands at 3 k-points): 30 s on 32 vCPUs (AMD EPYC).", "r²SCAN single point, 2 runs (80 atoms): 10 s (25 k-points) and 17 s (60 k-points) on 16 vCPUs (AMD EPYC).", "r²SCAN single point with band energies, 2 runs (80 atoms, 25 k-points): 19 s (bands at 25 k-points) and 43 s (bands at 41 k-points) on 16 vCPUs (AMD EPYC).", "r²SCAN+SOC single point with band energies (80 atoms, 25 k-points, with a search for the band edges over many further k-points): 40 s on 16 vCPUs (AMD EPYC).", "Together these used 50 vCPU-minutes.", "Of these, the runs added for a study of the band edges with spin–orbit coupling (methods run: r²SCAN, r²SCAN+SOC) used 34 vCPU-minutes.", "A calculation may also rest on runs that weren't added for it."]}}